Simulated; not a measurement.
{"formula": "BaHoFe2O5", "space_group": "Pmma", "property": "effective masses", "method": {"name": "r²SCAN+U without spin–orbit coupling or phonons, as the bare bands' conductivity masses, averaged over each edge's carriers at 300 K", "program": "Our DFT code and BoltzTraP2 26.3.1"}, "notes": ["A carrier's mass is the harmonic mean over directions.", "The distance to the next band is the least at one k-point, among the states within 0.1 eV of the edge.", "Real 4f levels, which are left out, can lie within the gap, and then take the place of a band edge.", "The moments are held in their order, which a real crystal may have lost at 300 K. Another order, even of nearly the same energy, can halve or double a heavy mass.", "Values are capped at 50 mₑ. A heavier mass is only rough, and the interpolation's noise can make it far too light.", "These masses can depend strongly on the U, and with the same U two codes differed by a quarter in one of our tests. Real carriers in such a crystal may hop as small polarons, which are left out.", "The remaining notes are on the crystal's structure and ground state.", "Ho is calculated as trivalent, with its 4f electrons held in the core, so their moment and levels are left out. Its PAW file is pslibrary's, regenerated with an added f projector that was set by agreement with VASP.", "In our tests on oxides, the gap in r²SCAN with a U missed measured ones by 0.5 eV on average, and was about as often too wide as too narrow.", "r²SCAN+U can choose the wrong magnetic order, or give one to a crystal that really has none."], "caution": "Some of these results are doubtful; see the notes after them.", "values": {"electron_mass_mₑ": 1.2, "electron_masses_by_direction_mₑ": {"along c": 0.69, "along a": 1.4, "along b": 2.9}, "electron_density_of_states_mass_mₑ": 1.3, "effective_density_of_conduction_states_at_300_K_per_cm3": 3.7e+19, "distance_to_the_next_conduction_band_of_its_spin_eV": 0.27, "hole_mass_mₑ": 8.3, "hole_masses_by_direction_mₑ": {"along a": 3.1, "along c": 35, "along b": "over 50"}, "hole_density_of_states_mass_mₑ": 13, "effective_density_of_valence_states_at_300_K_per_cm3": 1.2e+21, "distance_to_the_next_valence_band_of_its_spin_eV": 0.0}, "structure": {"cell": {"a": 8.042, "b": 3.836, "c": 7.548}, "sites": [["Ba", "2a", 0, 0, 0], ["Ho", "2c", 0, 0, 0.5], ["Fe", "2f", 0.25, 0.5, 0.2561], ["Fe", "2f", 0.25, 0.5, 0.7299], ["O", "2e", 0.25, 0, 0.3159], ["O", "2e", 0.25, 0, 0.6758], ["O", "2f", 0.25, 0.5, 0.0052], ["O", "4j", 0.0125, 0.5, 0.3144]], "relaxed_in": "r²SCAN+U (U = 2.5 eV on Fe)", "starting_structure": "a measured one from the Crystallography Open Database"}, "ground_state": {"method": "r²SCAN+U", "program": "our DFT code", "energy_above_hull_meV_per_atom": 14, "magnetic_order_without_4f_moments": "antiferromagnetic"}, "notes_on_the_results": {"notes": ["Holes: 3.10 mₑ along a, 34.6 along c and 95 along b, with a harmonic mean of 8.28. Their density-of-states mass, with all bands and valleys, is 12.8 mₑ. At the edge's own wavevector, the next band of its spin lies 0.08 eV lower. Among the states within 0.1 eV of the edge, that vertical distance falls to zero.", "The magnetic cell is twice as large as the crystal's primitive cell. That folds the bands, so the next band can be the same one, brought from another wavevector.", "The remaining notes are on the crystal's structure and ground state.", "The lowest calculated mixture of competing phases rests on the fitted energy of Fe, with which that metal's compounds are usually off by 0.1 eV for each of its atoms, and seldom by over 0.3. Alloys and other metal-rich compounds of Fe are left out in r²SCAN+U, and one of them might lower the mixture."], "on_the_method": {"known_error": "We have no test on magnets or on bands as narrow as its holes', whose masses depend strongly on the functional and the U, and whose real carriers often hop as small polarons."}}, "run_times": {"this_property": ["Our DFT code, r²SCAN+U single point with band energies, 7 runs (36 atoms, 96 k-points, spin-polarised): from 37 s (bands at 1 k-point) to 2.7 min (bands at 320 k-points) on 16 vCPUs (AMD EPYC), summing to 13 min.", "BoltzTraP2, band interpolation and Boltzmann transport (36 atoms, 12 bands, 530 irreducible k-points): 15 s on 4 vCPUs (AMD EPYC).", "Together these used 3.5 vCPU-hours."]}}